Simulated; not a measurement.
{"material": "HfO2 with Sm on 12.5% of the cation sites and compensating vacancies on 3.12% of the O sites, stress-free", "series": ["HfO2 with 4 X on cation sites and 2 anion vacancies, in a cell of 32 formula units, stress-free: the element X changes", "HfO2 with 2n Sm on cation sites and n anion vacancies, in a cell of 32 formula units, stress-free: the number n changes", "Fluorite oxides with 4 Sm on cation sites and 2 anion vacancies, in a cell of 32 formula units, stress-free: the host changes"], "method": "Plane-wave PAW DFT in our DFT code, with static nuclei, in a neutral periodic cell of 32 formula units, Hf28Sm4O62. Structures were searched with the learned potential PET-MAD, which also proposed the steps, and relaxed on r²SCAN+rVV10's forces at the k-point (¼, ¼, ¼). Values in r²SCAN, PBEsol and LDA are each relaxed again in that functional, on its own lattice, and HSE06's are single points on the r²SCAN+rVV10 structures. Energies, gaps and charges are taken on four k-points that include Γ, after a search for lower electronic states, which also tries spin in the main method, and in the others if the gap is narrow. A gap is between the last filled and the first empty level there, a defect's included. The smooth cutoff is centred at 570 eV, or 510 eV in HSE06. The cell's edges are free and its angles held. The polar phase's long axis is a, its polar and spacer layers alternate along b, and its polar axis is c. Space groups are those of the pure oxides. The starting state was tested for a plateau by relaxing its atoms further, towards 0.001 eV/Å, and then its cell if they moved, and any fall of over 0.5 meV per formula unit was kept. The reversed states and any minimum on a route weren't tested so. The cations are in one fixed quasi-random arrangement. The 4f shell of Sm is held in the core. Coordinations are Hoppe's effective ones, with their weighted bond lengths. The dopants' and vacancies' sites aren't searched again in the reversed state, so it can differ in energy. Uniform reversal is a climbing elastic band on which the rows of anions along c are held in step, as is the ions' net shift along a and b. The atoms are otherwise free. A barrier is its top over the starting state. That top wasn't tested for a second unstable direction, so a lower way may lie beside it. The polarisation is half the charge that a reversal moves along c, by Berry phases. Those phases, and the images' and the reversed state's energies, are at (¼, ¼, ¼). The steepest slope is the field along c at which the band's own path would run downhill throughout. Nothing is relaxed in a field, so it only estimates the intrinsic coercive field. Real films switch by nuclei and moving walls, at lower fields. The free path holds no atoms, and its barrier depends on the cell's size. It was searched with PET-MAD, on which its way between the saddles rests. The other methods have only the saddle that is highest in the main one.", "known_errors": ["The checks against measurements give mean differences, for r²SCAN+rVV10 unless another method is named. Our marks were set beforehand. A value's is in brackets, and changes between compositions or stresses have to be within 50% of their size, with 80% going the right way.", "The polarisation by the tetragonal route, against spontaneous ones inferred from Y-doped HfO2 films: 12% off on 3 values (mark 20%). This met our marks.", "That polarisation, against √3 times the remanent one of (111) HfO2 films with Ce, Y or Zr: 2.1 times as large on 5 values (mark 20%); the changes are 46% off; 2 of 2 go the right way. This missed our marks. A remanent value counts only the part of a film that is polar and switches.", "The steepest slope of a uniform reversal's energy against its polarisation, on the route where it's least, against the coercive fields along c of (111) HfO2 films with Ce, Y or Zr: 7.7 times as large on 5 values (mark 50%). This missed our marks. Films switch by nuclei and moving walls.", "Barriers have no measured values. Other dopants weren't checked, nor the effects of vacancies or strain.", "VASP's r²SCAN+rVV10 differs by 4% on 22 barriers (of 74 meV per formula unit on average).", "In undoped crystals, on 24 barriers (of 106 meV per formula unit on average), the differences from the RPA are 5% for r²SCAN+rVV10, 7% for r²SCAN, 5% for PBEsol, 9% for LDA and 12% for HSE06.", "The free path is searched twice, the second time harder, and the lower sound one is kept. ", "Our DFT code warns that the Berry phases' mesh is coarse, but 2×2×4 k-points changed 15 polarisations by 0.3% at most.", "Another quasi-random arrangement of the dopants changed 48 uniform barriers by 11% on average, and 37 meV per formula unit at most."], "doubts": ["Some of these results are doubtful; see the notes after them."], "starting_state": {"r²SCAN+rVV10": {"a_b_c_A": [5.264, 5.071, 5.127], "volume_per_cation_site_A3": 34.22, "by_element": {"Sm": {"coordination": 6.8, "bond_A": 2.339, "bader_charge_e": 2.2}, "Hf": {"coordination": 6.5, "bond_A": 2.125, "bader_charge_e": 2.72}, "O": {"coordination": 3.3, "bond_A": 2.139, "bader_charge_e": -1.37}}, "mean_anion_shifts_from_fluorite_A": {"tetragonal_along_a": 0.312, "polar_along_c": 0.245, "antipolar_along_c": 0.244}}, "gap_eV": {"r²SCAN+rVV10": 4.21, "HSE06": 5.35}}, "uniform_reversal": {"by the tetragonal structure": {"motion": "The threefold oxygens go back through their fluorite sites, and the same layers end polar.", "no_band_to_a_reversed_state": "In r²SCAN+rVV10 the reversed state relaxed to a structure nearer to the tetragonal phase. It ended 0.30 Å rms from the pure tetragonal phase, with 2 atoms over 0.7 Å from its sites, and 16% of the way to the antipolar phase.", "r²SCAN+rVV10": {"tetragonal_minimum": "a distorted one, in which only 24% of the Hf and Zr that could have eight bonds keep them", "anions'_mean_travel_against_the_cations_A": 0.26, "effective_charge_of_an_anion_over_that_travel_e": -1.98, "images": {"charge_switched_uC_per_cm2": [0.0, 5.1, 12.6, 22.9, 31.8, 40.1, 46.7], "energy_meV_per_formula_unit": [0.0, 12.8, 41.4, 53.6, 45.1, 26.6, 16.8], "largest_force_left_eV_per_A": 0.07}}, "top": {"r²SCAN+rVV10": {"a_b_c_A": [5.204, 5.104, 5.132], "volume_per_cation_site_A3": 34.08, "by_element": {"Sm": {"coordination": 7.1, "bond_A": 2.351, "bader_charge_e": 2.21}, "Hf": {"coordination": 6.5, "bond_A": 2.13, "bader_charge_e": 2.73}, "O": {"coordination": 3.3, "bond_A": 2.146, "bader_charge_e": -1.37}}, "mean_anion_shifts_from_fluorite_A": {"tetragonal_along_a": 0.223, "polar_along_c": 0.107, "antipolar_along_c": 0.108}}, "gap_eV": {"r²SCAN+rVV10": 4.43, "HSE06": 5.59}}}, "with the layers changing roles": {"motion": "The spacer layers turn polar as the polar ones turn into spacers. Halfway is the Pbcn structure, or the tetragonal one where the antipolar shift vanishes.", "barrier_meV_per_formula_unit": {"r²SCAN+rVV10": 51.2, "r²SCAN": 50.1, "PBEsol": 48.4, "LDA": 50.7, "HSE06": 47.2}, "polarisation_uC_per_cm2": {"r²SCAN+rVV10": 42.2, "r²SCAN": 40.4, "PBEsol": 42.0, "LDA": 44.3}, "steepest_slope_as_a_field_there_and_back_MV_per_cm": {"r²SCAN+rVV10": [10.0, 1.9], "r²SCAN": [10.2, 1.8], "PBEsol": [9.3, 1.3], "LDA": [9.1, 3.9]}, "reversed_state's_energy_meV_per_formula_unit": {"r²SCAN+rVV10": 47.6, "r²SCAN": 46.1, "PBEsol": 46.2, "LDA": 42.0}, "antipolar_shift_near_halfway_A": {"r²SCAN+rVV10": 0.06, "r²SCAN": 0.06, "PBEsol": 0.05, "LDA": 0.04}, "r²SCAN+rVV10": {"anions'_mean_travel_against_the_cations_A": 0.474, "effective_charge_of_an_anion_over_that_travel_e": -1.96, "images": {"charge_switched_uC_per_cm2": [0.0, 3.0, 6.1, 9.4, 13.1, 16.9, 21.3, 25.8, 30.7, 36.5, 43.1, 48.6, 53.7, 58.2, 62.4, 65.8, 70.3, 72.9, 77.6, 81.2, 84.4], "energy_meV_per_formula_unit": [0.0, 1.7, 6.1, 12.8, 20.6, 28.0, 34.2, 38.0, 40.0, 40.9, 42.7, 45.4, 48.3, 50.3, 51.0, 51.0, 51.1, 51.0, 49.7, 48.3, 47.6], "largest_force_left_eV_per_A": 0.08}}, "top": {"r²SCAN+rVV10": {"a_b_c_A": [5.252, 5.112, 5.111], "volume_per_cation_site_A3": 34.31, "by_element": {"Sm": {"coordination": 6.8, "bond_A": 2.339, "bader_charge_e": 2.2}, "Hf": {"coordination": 6.3, "bond_A": 2.122, "bader_charge_e": 2.73}, "O": {"coordination": 3.3, "bond_A": 2.14, "bader_charge_e": -1.37}}, "mean_anion_shifts_from_fluorite_A": {"tetragonal_along_a": 0.284, "polar_along_c": -0.145, "antipolar_along_c": 0.159}}, "gap_eV": {"r²SCAN+rVV10": 4.25, "HSE06": 5.36}}}, "across the cation planes": {"motion": "The threefold oxygens go on through a plane of cations, by the Pbcm structure. That moves charge the opposite way to the other two routes.", "barrier_meV_per_formula_unit": {"r²SCAN+rVV10": 176.5, "r²SCAN": 185.4, "PBEsol": 172.8, "LDA": 173.2, "HSE06": 200.3}, "polarisation_uC_per_cm2": {"r²SCAN+rVV10": 69.1, "r²SCAN": 69.7, "PBEsol": 69.1, "LDA": 69.9}, "steepest_slope_as_a_field_there_and_back_MV_per_cm": {"r²SCAN+rVV10": [21.1, 32.6], "r²SCAN": [22.1, 31.6], "PBEsol": [21.9, 29.8], "LDA": [21.8, 30.5]}, "reversed_state's_energy_meV_per_formula_unit": {"r²SCAN+rVV10": 27.9, "r²SCAN": 28.8, "PBEsol": 26.2, "LDA": 26.3}, "r²SCAN+rVV10": {"anions'_mean_travel_against_the_cations_A": 0.754, "effective_charge_of_an_anion_over_that_travel_e": -2.02, "images": {"charge_switched_uC_per_cm2": [0.0, 7.5, 18.2, 31.9, 47.8, 65.2, 89.6, 110.4, 120.9, 130.1, 138.1], "energy_meV_per_formula_unit": [0.0, 10.8, 52.7, 111.0, 160.3, 176.4, 155.7, 123.2, 105.4, 45.7, 27.9], "largest_force_left_eV_per_A": 0.08}}, "top": {"r²SCAN+rVV10": {"a_b_c_A": [5.289, 5.013, 5.077], "volume_per_cation_site_A3": 33.66, "by_element": {"Sm": {"coordination": 6.7, "bond_A": 2.341, "bader_charge_e": 2.19}, "Hf": {"coordination": 6.2, "bond_A": 2.115, "bader_charge_e": 2.71}, "O": {"coordination": 3.1, "bond_A": 2.121, "bader_charge_e": -1.36}}, "mean_anion_shifts_from_fluorite_A": {"tetragonal_along_a": 0.346, "polar_along_c": 0.598, "antipolar_along_c": 0.596}}, "gap_eV": {"r²SCAN+rVV10": 3.73, "HSE06": 4.81}}}}, "easiest_uniform_route": {"r²SCAN+rVV10": "with the layers changing roles", "r²SCAN": "with the layers changing roles", "PBEsol": "with the layers changing roles", "LDA": "with the layers changing roles", "HSE06": "with the layers changing roles"}, "lowest_free_path_found": {"search": "PET-MAD relaxed 8 paths, towards 2 reversed states. The one that was kept, by its r²SCAN+rVV10 top, began as the route with the layers changing roles, taken as a moving front. It has 1 high summit in PET-MAD, of which r²SCAN+rVV10 refined 1.", "barrier_meV_per_formula_unit": {"r²SCAN+rVV10": 48.8}, "r²SCAN+rVV10": {"barrier_eV_per_cell": 1.56, "barrier_over_the_lowest_uniform_one": 0.95, "rows_of_oxygen_at_the_top": {"under a fifth of the way": 0, "on their way": 2, "over four fifths of the way": 14}}, "top": {"r²SCAN+rVV10": {"a_b_c_A": [5.27, 5.105, 5.11], "volume_per_cation_site_A3": 34.37, "by_element": {"Sm": {"coordination": 6.7, "bond_A": 2.329, "bader_charge_e": 2.2}, "Hf": {"coordination": 6.3, "bond_A": 2.12, "bader_charge_e": 2.72}, "O": {"coordination": 3.3, "bond_A": 2.137, "bader_charge_e": -1.37}}, "mean_anion_shifts_from_fluorite_A": {"tetragonal_along_a": 0.306, "polar_along_c": -0.195, "antipolar_along_c": 0.205}}, "gap_eV": {"r²SCAN+rVV10": 4.11, "HSE06": 5.22}}}, "changes": {"from": "HfO2, stress-free", "the barrier to uniform reversal with the layers changing roles, in meV per formula unit": "Not compared, as the two cases' bands pass by different structures halfway.", "the barrier to uniform reversal across the cation planes, in meV per formula unit": {"r²SCAN+rVV10": 8.8, "r²SCAN": 3.4, "PBEsol": 2.3, "LDA": 7.0, "HSE06": 0.2, "methods_agree_on_the_sign": "too close to tell"}, "the barrier on the lowest free path found, in meV per formula unit": {"note": "The two paths lead to different reversed states, by different routes, which the methods can rank differently."}, "the polarisation that reverses across the cation planes, in μC/cm²": {"r²SCAN+rVV10": 0.9, "r²SCAN": 0.4, "PBEsol": 1.4, "LDA": 2.5, "methods_agree_on_the_sign": "yes"}}, "r²SCAN+rVV10_structure_at_the_top_with_the_layers_changing_roles": {"cell_A": [[10.504, 0.0, 0.0], [0.0, 10.223, 0.0], [0.0, 0.0, 10.223]], "fractional_positions": {"Sm": "0.0022 0.0003 0.0233; 0.2453 0.5147 0.2752; 0.5025 0.4811 0.5273; 0.4872 0.7511 0.7652", "Hf": "0.0094 0.0046 0.5262; 0.9950 0.2675 0.2843; 0.9923 0.2667 0.7802; 0.0129 0.4998 0.0275; 0.0081 0.4959 0.5310; 0.9818 0.7606 0.2791; 0.9836 0.7515 0.7712; 0.2328 0.9909 0.2706; 0.2382 0.9888 0.7736; 0.2436 0.2363 0.9978; 0.2642 0.2369 0.5130; 0.2317 0.5074 0.7654; 0.2599 0.7623 0.0270; 0.2421 0.7566 0.5308; 0.5103 0.0000 0.0243; 0.5175 0.0102 0.5338; 0.5167 0.2375 0.2677; 0.4893 0.2611 0.7875; 0.5192 0.4993 0.0191; 0.5088 0.7427 0.2556; 0.7410 0.9939 0.2847; 0.7400 0.9940 0.7811; 0.7703 0.2609 0.0319; 0.7678 0.2570 0.5323; 0.7367 0.4978 0.2813; 0.7374 0.4941 0.7770; 0.7646 0.7616 0.0258; 0.7572 0.7628 0.5330", "O": "0.1755 0.1042 0.1248; 0.1011 0.1250 0.3759; 0.1742 0.1039 0.6198; 0.1060 0.1269 0.8708; 0.1171 0.3633 0.1494; 0.1399 0.3716 0.4157; 0.1009 0.3741 0.6563; 0.1416 0.3735 0.8984; 0.1634 0.6071 0.0973; 0.0850 0.6250 0.3805; 0.1421 0.6181 0.6268; 0.0643 0.5975 0.8580; 0.1185 0.8531 0.1591; 0.1353 0.8814 0.4063; 0.1034 0.8713 0.6516; 0.1408 0.8568 0.8930; 0.4154 0.1640 0.1153; 0.3554 0.0799 0.3978; 0.4339 0.1592 0.6196; 0.3403 0.1405 0.8583; 0.3874 0.3474 0.3655; 0.3446 0.3721 0.6603; 0.3904 0.3747 0.9347; 0.4076 0.6255 0.1246; 0.3450 0.7213 0.3662; 0.3739 0.6312 0.6188; 0.3202 0.6403 0.8789; 0.3708 0.8894 0.1595; 0.3554 0.8969 0.6254; 0.3818 0.8975 0.9066; 0.6650 0.1215 0.1344; 0.5969 0.0997 0.3762; 0.6796 0.1046 0.6172; 0.5841 0.1063 0.8682; 0.6023 0.3761 0.1535; 0.6531 0.3505 0.3956; 0.6191 0.3538 0.6618; 0.6442 0.3606 0.9064; 0.6603 0.6229 0.1232; 0.5727 0.5885 0.3515; 0.6598 0.6158 0.6252; 0.5822 0.5889 0.8667; 0.6133 0.8781 0.1488; 0.6258 0.8564 0.3972; 0.6186 0.8774 0.6468; 0.6402 0.8719 0.9088; 0.9181 0.1685 0.1316; 0.8452 0.1440 0.3781; 0.9289 0.1578 0.6233; 0.8402 0.1408 0.8798; 0.8572 0.4044 0.1491; 0.8917 0.3974 0.3993; 0.8603 0.3950 0.6503; 0.8903 0.3868 0.9028; 0.9209 0.6553 0.1184; 0.8211 0.6554 0.3666; 0.9063 0.6522 0.6150; 0.8229 0.6446 0.8716; 0.8547 0.8889 0.1561; 0.8863 0.8928 0.4018; 0.8610 0.8981 0.6460; 0.8814 0.8776 0.8894"}}, "notes_on_the_results": {"doubts": ["On the route with the layers changing roles, in LDA, an atom ends on another site than its own, as when it fills a vacancy. That hop is part of the route's energies and of the charge that it moves.", "In r²SCAN, PBEsol and LDA no saddle was found near the free path's top, so it has no value there.", "The structure found as the free path's top lies no higher than an end of its path in HSE06 (44.9 meV per formula unit), so it's no top there, and isn't given as a barrier."]}, "run_times": ["tighter r²SCAN+rVV10 relaxations of the phases in our DFT code, 12 runs (94 atoms): 61 to 213 s each on 8 vCPUs (AMD EPYC, AMD EPYC 9755, Intel Xeon).", "one route's r²SCAN+rVV10 relaxations and elastic bands in our DFT code, with starts and steps from PET-MAD, 3 runs (94 atoms): 1,861 to 7,811 s each on 8 vCPUs (AMD EPYC, Intel Xeon).", "a search for paths with PET-MAD, and its r²SCAN+rVV10 saddles in our DFT code, 2 runs (94 atoms): 1,996 to 5,407 s each on 16 vCPUs (Intel Xeon).", "r²SCAN+rVV10 single points in our DFT code, with a search for lower electronic states and Bader charges (94 atoms): 2,892 s on 16 vCPUs (Intel Xeon).", "the phases, bands and saddle relaxed again in r²SCAN, in our DFT code, with steps from PET-MAD (94 atoms): 4,291 s on 8 vCPUs (Intel Xeon).", "tighter r²SCAN relaxations of the phases in our DFT code (94 atoms): 506 s on 8 vCPUs (Intel Xeon).", "r²SCAN single points in our DFT code, with a search for lower electronic states (94 atoms): 712 s on 8 vCPUs (Intel Xeon).", "the phases, bands and saddle relaxed again in PBEsol, in our DFT code, with steps from PET-MAD (94 atoms): 1,133 s on 8 vCPUs (AMD EPYC).", "tighter PBEsol relaxations of the phases in our DFT code (94 atoms): 289 s on 8 vCPUs (Intel Xeon).", "PBEsol single points in our DFT code, with a search for lower electronic states (94 atoms): 674 s on 16 vCPUs (Intel Xeon).", "the phases, bands and saddle relaxed again in LDA, in our DFT code, with steps from PET-MAD (94 atoms): 1,456 s on 8 vCPUs (AMD EPYC).", "tighter LDA relaxations of the phases in our DFT code (94 atoms): 256 s on 8 vCPUs (AMD EPYC).", "LDA single points in our DFT code, with a search for lower electronic states (94 atoms): 176 s on 16 vCPUs (AMD EPYC).", "HSE06 single points in our DFT code, with a search for lower electronic states, 2 runs (94 atoms): 15 to 76 s each on one H100.", "r²SCAN+rVV10 single points in our DFT code, with a search for lower electronic states and Berry phases (94 atoms): 1,503 s on 16 vCPUs (AMD EPYC).", "r²SCAN single points in our DFT code, with a search for lower electronic states and Berry phases (94 atoms): 2,749 s on 8 vCPUs (Intel Xeon).", "PBEsol single points in our DFT code, with a search for lower electronic states and Berry phases (94 atoms): 2,193 s on 16 vCPUs (Intel Xeon).", "LDA single points in our DFT code, with a search for lower electronic states and Berry phases (94 atoms): 763 s on 16 vCPUs (AMD EPYC).", "r²SCAN+rVV10 single points in our DFT code, with a search for lower electronic states, 2 runs (94 atoms): 245 to 322 s each on 16 vCPUs (AMD EPYC 9755)."]}